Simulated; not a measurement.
{"formula": "KTlHgSe2", "space_group": "Pccm", "property": "refractive index and optical absorption", "method": {"name": "r²SCAN+rVV10 by independent particles, moved to HSE06's gap, without excitons, local fields, phonons or spin–orbit coupling", "program": "dft", "known_error": "In our tests on 54 crystals with direct gaps over 1.2 eV, it missed the refractive index measured below the gap by 3% on average, while Abbe numbers were about a quarter too high, and absorption near the edge was often only half the measured."}, "notes": ["If p, d or f levels of Tl and Hg form a band edge, spin–orbit coupling mixes them, which can brighten a weak or forbidden transition, though not one that parity forbids, and can shrink the spread between polarisations.", "The onsets share the error of HSE06's gap. In our tests on 150 semiconductors to which it gave 1 to 4 eV, HSE06 missed the measured gap by 0.3 eV on average, and was up to about 1 eV too narrow in ionic ones.", "Coordinates of k are in the reciprocal axes of the conventional cell.", "The remaining notes are on the crystal's structure and ground state.", "The gap in r²SCAN+rVV10 is typically 20 to 30% too narrow, by our tests.", "With spin–orbit coupling a gap in r²SCAN+rVV10 is usually too narrow, so it needn't be nearer the real one than the gap without."], "caution": "Some of these results are doubtful; see the notes after them.", "structure": {"cell": {"a": 6.747, "b": 7.366, "c": 8.35}, "sites": [["K", "2e", 0, 0, 0.25], ["Tl", "2h", 0.5, 0.5, 0.25], ["Hg", "2c", 0, 0.5, 0], ["Se", "4q", 0.2433, 0.2556, 0]], "relaxed_in": "r²SCAN+rVV10", "starting_structure": "a calculated one from the Alexandria database"}, "values": {"refractive_index_at_long_wavelengths": 2.12, "electronic_permittivity": 4.5, "refractive_index_at_589_nm": 2.28, "refractive_index_at_589_nm_by_polarisation": {"along a": 2.32, "along b": 2.32, "along c": 2.21}, "birefringence_at_long_wavelengths": 0.115, "birefringence_at_589_nm": 0.111, "abbe_number": null, "onset_of_direct_absorption_at_1_per_μm_eV": 2.65, "onset_above_band_gap_eV": 0.44, "onset_of_direct_absorption_at_10_per_μm_eV": 3.78, "direct_absorption_at_589_nm_per_μm": 0, "efficiency_of_an_ideal_solar_cell_0.5_μm_thick_by_direct_absorption_percent": 11.1}, "ground_state": {"method": "r²SCAN+rVV10", "program": "dft", "energy_above_hull_meV_per_atom": 128, "magnetic_order": "none"}, "notes_on_the_results": {"notes": ["Every transition is moved up by 0.47 eV, which makes the least direct gap 2.23 eV, as in HSE06. The band gap in HSE06 is 2.21 eV, and without phonons nothing is absorbed between the two.", "The transition across r²SCAN+rVV10's least direct gap, at the zone-boundary point k = (0, 0.5, 0), is weak: its Kane energy 2|p|²/m is 0.25 eV, as a mean over polarisations (0.00 along a, 0.76 along b and 0.00 along c). The first transition at that point whose mean Kane energy is 1 eV or more lies 1.24 eV higher.", "Direct absorption that is under 1 per μm, but can still matter in a thick piece, begins at the least direct gap of 2.23 eV.", "Some polarisation reaches 1 per μm at 2.29 eV, and at 2.77 eV all of them do, a spread of 0.48 eV. By axis, it is first reached at 2.77 eV along a, 2.29 eV along b and 2.65 eV along c.", "Up to 9 eV, the mean ε₂, smoothed by 0.1 eV, has peaks of 1.2 at 3.0 eV, 10 at 4.8 eV, 8.3 at 5.7 eV and 4.0 at 7.1 eV.", "The mean index rises by 0.1605 from 656 to 486 nm, for an Abbe number of 8.0, which doesn't count, since the crystal absorbs at or near those wavelengths.", "Sunlight (AM1.5G) offers 10.5 mA/cm² above the band gap of 2.21 eV, of which a film 500 nm thick on a mirror, with no reflection at its front, absorbs 6.4. With only the radiative loss of a perfect absorber with that gap, a film's efficiency would be 11.1%.", "Spin–orbit coupling, which is left out, narrows the least direct gap by 0.13 eV, and may move the onsets by as much. The absorption at 589 nm could then be much stronger."]}, "run_times": {"this_property": ["HSE06 single point with band energies (10 atoms, 36 k-points, bands at 8 k-points): 13 s on 16 vCPUs (AMD EPYC).", "r²SCAN+rVV10 single point with independent-particle optics (10 atoms, 48 k-points, 24-point k-mesh for the optics, 143 bands, k·p interpolation between the k-points): 53 s on 4 vCPUs (AMD EPYC).", "r²SCAN+rVV10 single point with independent-particle optics (10 atoms, 48 k-points, 1 k-point for the optics, 23 empty bands): 20 s on 4 vCPUs (AMD EPYC).", "Together these used 8.3 vCPU-minutes."]}}